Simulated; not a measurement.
{"formula": "C30H24CoN8O10", "space_group": "P-1", "property": "electric field gradients and quadrupole couplings", "method": {"name": "r²SCAN+rVV10", "program": "dft", "known_error": "In our tests on 74 crystals, none a known magnet or with a U, 83 quadrupole couplings lay typically 10% from the measured ones, but small ones can be far off, and in four salts with nearly degenerate d orbitals Fe's Mössbauer splittings were mostly 1.6 to 3 times too large."}, "notes": ["The gradients are for atoms at rest. Vzz is the tensor's principal value of largest size. A coupling is the size of eQVzz/h, for the isotope's tabulated quadrupole moment Q (Stone, IAEA, INDC(NDS)-0833, 2021). A site's number counts its element's sites in the structure's order.", "The gradients are those of the magnetic state, whose order, uneven filling of the orbitals or slight distortion can give a site a gradient or an asymmetry that the structure's symmetry forbids. Where it makes a site's atoms differ, the largest is given. An NQR line leaves out the hyperfine field of that order, which would split it.", "Our tests had no ²H, and no ¹⁴N in a molecule. Where water or a CH₃, NH₃ or NH₄ group turns, a measured coupling is an average, and can be far smaller.", "The remaining notes are on the crystal's structure and ground state.", "r²SCAN+rVV10 can choose the wrong magnetic order, or give one to a crystal that really has none."], "caution": "Some of these results are doubtful; see the notes after them.", "values": {"sites": {"Co": {"Vzz_1e21_V_per_m2": -2.24, "asymmetry": 0.4, "Vzz_axis": "towards a neighbouring N", "isotope": "59Co", "quadrupole_coupling_size_MHz": 22.7, "highest_NQR_line_MHz": 4.79}, "C1": {"Vzz_1e21_V_per_m2": -2.92, "asymmetry": 0.92}, "C2": {"Vzz_1e21_V_per_m2": 3.14, "asymmetry": 0.22}, "C3": {"Vzz_1e21_V_per_m2": -2.9, "asymmetry": 0.95}, "C4": {"Vzz_1e21_V_per_m2": -2.84, "asymmetry": 0.95}, "C5": {"Vzz_1e21_V_per_m2": 3.13, "asymmetry": 0.12}, "C6": {"Vzz_1e21_V_per_m2": 3.66, "asymmetry": 0.51}, "C7": {"Vzz_1e21_V_per_m2": -2.86, "asymmetry": 0.73}, "C8": {"Vzz_1e21_V_per_m2": 2.41, "asymmetry": 0.46}, "C9": {"Vzz_1e21_V_per_m2": 2.91, "asymmetry": 0.05}, "C10": {"Vzz_1e21_V_per_m2": 2.54, "asymmetry": 0.11}, "C11": {"Vzz_1e21_V_per_m2": -3.2, "asymmetry": 0.74}, "C12": {"Vzz_1e21_V_per_m2": 3.03, "asymmetry": 0.5}, "C13": {"Vzz_1e21_V_per_m2": 2.71, "asymmetry": 0.29}, "C14": {"Vzz_1e21_V_per_m2": 3.56, "asymmetry": 0.21}, "C15": {"Vzz_1e21_V_per_m2": 2.69, "asymmetry": 0.18}, "O1": {"Vzz_1e21_V_per_m2": -12.1, "asymmetry": 0.54, "isotope": "17O", "quadrupole_coupling_size_MHz": 7.46, "highest_NQR_line_MHz": 2.13}, "O2": {"Vzz_1e21_V_per_m2": 11.2, "asymmetry": 0.48, "isotope": "17O", "quadrupole_coupling_size_MHz": 6.91, "highest_NQR_line_MHz": 1.99}, "O3": {"Vzz_1e21_V_per_m2": -10.8, "asymmetry": 0.49, "isotope": "17O", "quadrupole_coupling_size_MHz": 6.71, "highest_NQR_line_MHz": 1.93}, "O4": {"Vzz_1e21_V_per_m2": -11.5, "asymmetry": 0.65, "isotope": "17O", "quadrupole_coupling_size_MHz": 7.09, "highest_NQR_line_MHz": 1.99}, "O5": {"Vzz_1e21_V_per_m2": -13.3, "asymmetry": 0.56, "isotope": "17O", "quadrupole_coupling_size_MHz": 8.22, "highest_NQR_line_MHz": 2.34}, "N1": {"Vzz_1e21_V_per_m2": -4.11, "asymmetry": 0.05, "isotope": "14N", "quadrupole_coupling_size_MHz": 2.03, "highest_NQR_line_MHz": 1.55}, "N2": {"Vzz_1e21_V_per_m2": -11.1, "asymmetry": 0.4, "isotope": "14N", "quadrupole_coupling_size_MHz": 5.5, "highest_NQR_line_MHz": 4.67}, "N3": {"Vzz_1e21_V_per_m2": 3.13, "asymmetry": 0.09, "isotope": "14N", "quadrupole_coupling_size_MHz": 1.55, "highest_NQR_line_MHz": 1.19}, "N4": {"Vzz_1e21_V_per_m2": -8.66, "asymmetry": 0.2, "isotope": "14N", "quadrupole_coupling_size_MHz": 4.28, "highest_NQR_line_MHz": 3.42}, "H1": {"Vzz_1e21_V_per_m2": 2.72, "asymmetry": 0.06, "isotope": "2H", "quadrupole_coupling_size_MHz": 0.188, "highest_NQR_line_MHz": 0.144}, "H2": {"Vzz_1e21_V_per_m2": 2.81, "asymmetry": 0.09, "isotope": "2H", "quadrupole_coupling_size_MHz": 0.194, "highest_NQR_line_MHz": 0.15}, "H3": {"Vzz_1e21_V_per_m2": 2.87, "asymmetry": 0.09, "isotope": "2H", "quadrupole_coupling_size_MHz": 0.198, "highest_NQR_line_MHz": 0.153}, "H4": {"Vzz_1e21_V_per_m2": 2.77, "asymmetry": 0.06, "isotope": "2H", "quadrupole_coupling_size_MHz": 0.191, "highest_NQR_line_MHz": 0.146}, "H5": {"Vzz_1e21_V_per_m2": 2.14, "asymmetry": 0.13, "isotope": "2H", "quadrupole_coupling_size_MHz": 0.148, "highest_NQR_line_MHz": 0.116}, "H6": {"Vzz_1e21_V_per_m2": 2.76, "asymmetry": 0.07, "isotope": "2H", "quadrupole_coupling_size_MHz": 0.191, "highest_NQR_line_MHz": 0.146}, "H7": {"Vzz_1e21_V_per_m2": 2.9, "asymmetry": 0.06, "isotope": "2H", "quadrupole_coupling_size_MHz": 0.2, "highest_NQR_line_MHz": 0.153}, "H8": {"Vzz_1e21_V_per_m2": 2.85, "asymmetry": 0.08, "isotope": "2H", "quadrupole_coupling_size_MHz": 0.197, "highest_NQR_line_MHz": 0.152}, "H9": {"Vzz_1e21_V_per_m2": 1.69, "asymmetry": 0.23, "isotope": "2H", "quadrupole_coupling_size_MHz": 0.117, "highest_NQR_line_MHz": 0.094}, "H10": {"Vzz_1e21_V_per_m2": 2.88, "asymmetry": 0.06, "isotope": "2H", "quadrupole_coupling_size_MHz": 0.199, "highest_NQR_line_MHz": 0.152}, "H11": {"Vzz_1e21_V_per_m2": 2.73, "asymmetry": 0.09, "isotope": "2H", "quadrupole_coupling_size_MHz": 0.189, "highest_NQR_line_MHz": 0.146}, "H12": {"Vzz_1e21_V_per_m2": 2.92, "asymmetry": 0.04, "isotope": "2H", "quadrupole_coupling_size_MHz": 0.202, "highest_NQR_line_MHz": 0.153}}}, "structure": {"cell": {"a": 8.642, "b": 9.522, "c": 9.723, "alpha": 95.85, "beta": 114.15, "gamma": 106.35}, "sites": [["Co", "1a", 0, 0, 0], ["C", "2i", 0.0013, 0.2828, 0.1453], ["C", "2i", 0.009, 0.3891, 0.2578], ["C", "2i", 0.036, 0.3572, 0.4008], ["C", "2i", 0.0468, 0.1203, 0.3062], ["C", "2i", 0.0623, 0.2227, 0.4272], ["C", "2i", 0.1639, 0.2546, 0.9073], ["C", "2i", 0.3402, 0.8665, 0.4962], ["C", "2i", 0.337, 0.3799, 0.948], ["C", "2i", 0.3544, 0.5249, 0.0103], ["C", "2i", 0.3792, 0.7542, 0.4337], ["C", "2i", 0.4072, 0.7873, 0.7284], ["C", "2i", 0.4357, 0.6532, 0.5221], ["C", "2i", 0.4473, 0.6719, 0.6731], ["C", "2i", 0.4652, 0.2011, 0.8616], ["C", "2i", 0.4833, 0.3545, 0.9368], ["O", "2i", 0.0167, 0.2641, 0.8171], ["O", "2i", 0.1824, 0.1521, 0.9815], ["O", "2i", 0.1968, 0.9607, 0.1538], ["O", "2i", 0.3128, 0.1226, 0.7495], ["O", "2i", 0.3959, 0.8348, 0.0847], ["N", "2i", 0.0164, 0.1488, 0.1666], ["N", "2i", 0.0399, 0.4547, 0.5228], ["N", "2i", 0.3549, 0.882, 0.6406], ["N", "2i", 0.4737, 0.5441, 0.4547], ["H", "2i", 0.0053, 0.5046, 0.7637], ["H", "2i", 0.0216, 0.6966, 0.9673], ["H", "2i", 0.0559, 0.0113, 0.3195], ["H", "2i", 0.091, 0.1972, 0.5393], ["H", "2i", 0.1313, 0.8671, 0.1773], ["H", "2i", 0.2826, 0.9331, 0.1219], ["H", "2i", 0.2429, 0.545, 0.0227], ["H", "2i", 0.2999, 0.9495, 0.4363], ["H", "2i", 0.332, -0.0245, 0.6876], ["H", "2i", 0.3676, 0.7421, 0.3176], ["H", "2i", 0.414, 0.8098, 0.8427], ["H", "2i", 0.5123, 0.4048, 0.2574]], "relaxed_in": "r²SCAN+rVV10", "starting_structure": "a measured one from the Crystallography Open Database"}, "ground_state": {"method": "r²SCAN+rVV10", "program": "dft", "energy_above_hull_meV_per_atom": 250, "magnetic_order": "ferromagnetic", "kind_of_order_is_decided_in_this_method": false}, "notes_on_the_results": {"notes": ["By Löwdin's projections, Co's d orbitals hold 7.32 electrons, and dxy + dx²−y² − (dxz + dyz)/2 − dz² is −0.04, with z along the axis of Vzz. These counts move charge from anions to cations, so they compare only between sites with like neighbours, and to about 0.03 electron. A positive imbalance makes Vzz more positive, but uneven p orbitals, which aren't counted, often outweigh it.", "Where the asymmetry is near 1, Vzz's sign and axis say little.", "The remaining notes are on the crystal's structure and ground state.", "Its volume ends 10% smaller than in the measured structure from which it began. The calculation leaves out thermal and zero-point expansion.", "An atom of Co has a shortest bond of 1.90 Å, against 2.07 in the starting structure. So it may have ended in a lower spin state than the real crystal's, and then the structure, moments and gap aren't the real one's.", "In r²SCAN+rVV10, a gap as narrow as this crystal's is often half the real one, or less."]}, "run_times": {"this_property": ["r²SCAN+rVV10 single point with electric field gradients (73 atoms, 72 k-points, spin-polarised): 3.0 min on 16 vCPUs (AMD EPYC).", "r²SCAN+rVV10 single point (73 atoms, 72 k-points, spin-polarised): 5.1 min on 16 vCPUs (AMD EPYC).", "Together these used 2.2 vCPU-hours."]}}